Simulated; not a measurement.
{"what": "Modifying a surface, as before an etch: added Br, on bare Ru(10-10)", "coverage": "12 Br atoms in the cell, which is 13.1 per nm², or 3/2 for each (1×1) cell of the unreconstructed face", "series": "The coverage changes, through 1, 2, 4, 6, 8, 12 and 16 in the cell.", "method": "Plane-wave PAW DFT in our DFT code, with a smooth cutoff centred on 570 eV, a shifted 3×4 mesh, a dipole correction, and Gaussian smearing of 0.2 eV, extrapolated to zero. Slabs and gases were relaxed in r²SCAN+rVV10. RPBE and rev-vdW-DF2 are single points on the r²SCAN+rVV10 structures and lattice, and of those only rev-vdW-DF2 has dispersion. The cell keeps the untreated lattice, so a modified layer can be strained. Energies have no zero-point, thermal or spin–orbit terms, and none is a barrier. Each slab's energy had a search for lower electronic states, spin-polarised ones included. Each gas is the lowest of a few shapes, in each functional's own lowest spin, which needn't be the measured ground state.", "starting_surface": "Ru₆₄, over 91.7 Å². The slab was cut from the bulk crystal, with 8 atomic layers. The lowest 2 are held at the bulk's places.", "search": "Basin hopping with short anneals, on the learned potentials PET-MAD-XS and PET-MAD-S (1.6), which have no spin, tried 14,352 structures, with the added atoms on the surface, in its bonds and beneath it. From the lowest, 400 more were tried on another learned potential. In at least one round the lowest there didn't count, as part of its layer had come off or stood too high. The lowest structures at a neighbouring coverage (after a further search) and with other added elements were also tried here, first on a learned potential. The surface's own atoms could move, but none was added or lost. A structure didn't count if a molecule had come off, if two like added atoms had bonded, if one lay among the held atoms, or if it stood over 6 Å above the starting top. As that limit had refused lower structures here, a last search of 5,905 more, and then on the other potential, allowed 9 Å. DFT calculated 25 of them and relaxed 8, with PET-MAD-S choosing the optimiser's steps. The lowest in this cell needn't be the real surface's form, nor one that it can reach.", "known_errors": "This kind's check against measurements passed for structures, and missed for energies and levels. In r²SCAN+rVV10, 25 bond lengths of adatoms on metals, Si and Ge were off by a mean 1.3% (0.03 Å), and the commonest site was right in all 30 layers, though for I on Ni(100) the lowest structure was a rebuilt one, and not the measured overlayer. It overbound H, O, Cl and I on metals by a mean 12% of the bond to the free atom (0.41 eV in 14 cases, against a mark of 8%), and by 28% in the four with a halogen. On those 14, rev-vdW-DF2 erred by 12% and RPBE by 5%. They take the lowest calculated coverage, which can be below the measured one. In r²SCAN+rVV10, eight changes of a work function, ionisation energy or electron affinity were off by a mean 38% (0.51 eV, against a mark of 25%), and 11 of 12 measured signs were right. The largest error was 87% (2.6 eV), for O on diamond, where the search found a rebuilt layer that the real surface needn't have. Against nine measured enthalpies of reactions among main-group gases, the bare electronic energies were off by a mean 2% (0.16 eV) in r²SCAN+rVV10, 8% in RPBE, 5% in rev-vdW-DF2 and 2% in HSE06. Against four of tungsten's fluorides, which also lack spin–orbit coupling, r²SCAN+rVV10 overbound by a mean 7% (0.9 eV). Removal energies haven't been checked against measurements, and aren't etch rates. They can jump by several eV between coverages, with how well the hole heals. Of about 1,600 whose remaining atoms another calculation also reached, a fifth were over 10% lower with the rest in its lowest known form. RPBE's removal energies can be far below the others'. In one test each on Si, TiN and HfO₂, relaxing the slabs in RPBE at its own volume raised them by 1, 5 and 19% (up to 0.65 eV), which closed under a fifth of that difference. A second search, twice as hard and from another seed, ended over 0.05 eV a cell above or below the first in 3 of 78 plain overlayers, and in 33 of 76 rebuilt layers. Those 33 differed by a median 3% of the mean reaction energy (0.04 eV), and four by over 10%. On the same structures and one k-point, VASP differed from our DFT code by a mean 0.7% in both 173 reaction energies (0.01 eV) and 100 removal energies (0.03 eV). Lower structures can still have been missed. A rebuilt layer's shift of levels depends on the structure that its search ended in, which all the methods share. In 76 such layers a second search moved it by a mean 22% (0.24 eV) in r²SCAN+rVV10, and by up to 2 eV, with a change of sign. It moved 78 plain overlayers' shifts by a mean 4%, and seven of those by 0.05 to 0.5 eV.", "doubts": ["Some of these results are doubtful; see the notes after them."], "reaction_energies_eV (negative is downhill)": [{"reaction": "1/2 Br₂(g) → Br(surface)", "mean_from_the_starting_surface": {"r²SCAN+rVV10": -1.68, "RPBE": -1.0, "rev-vdW-DF2": -1.49}, "methods_on_its_sign": "they agree"}, {"reaction": "Br(g) → Br(surface)", "mean_from_the_starting_surface": {"r²SCAN+rVV10": -2.85, "RPBE": -2.11, "rev-vdW-DF2": -2.73}, "methods_on_its_sign": "they agree"}, {"reaction": "HBr(g) → Br(surface) + 1/2 H₂(g)", "mean_from_the_starting_surface": {"r²SCAN+rVV10": -1.16, "RPBE": -0.52, "rev-vdW-DF2": -1.04}, "methods_on_its_sign": "they agree"}], "taking_off_an_atom": {"about": "The energy to take one atom of the surface into the gas, alone or with ligands from within 5 Å. PET-MAD-S ranked up to 12 unlike atoms that have enough within that reach, mostly with only their own and the nearest others, and DFT relaxed what the easiest of those left behind. That had no further search, so each value is an upper bound on its reaction's energy in this cell. A lone atom was taken from a modified site. Bonds and moves are net changes, since a like atom can drop into the hole. Only these products were tried.", "from_this_surface": [{"leaves_as": "RuBr₄(g)", "its_unpaired_electrons_in_r²SCAN+rVV10": 4, "energy_eV": {"RPBE": -0.65, "rev-vdW-DF2": 0.51}, "methods_on_the_sign": "they disagree, though the two with dispersion agree", "bonds_cut": {"Ru–Br": 1}, "its_ligands": "It had 4 of its 4 ligands already.", "atoms_tried": 1, "largest_move_of_the_rest_Å": 0.14, "doubts": ["Some of these results are doubtful; see the notes after them."], "notes_on_the_results": {"doubts": ["It's magnetic in r²SCAN+rVV10 (7.0 μB over all atoms) but hardly or not at all in RPBE, so that may be r²SCAN's known excess of magnetism."]}}], "from_the_starting_surface": [{"leaves_as": "Ru(g)", "its_unpaired_electrons_in_r²SCAN+rVV10": 4, "energy_eV": {"r²SCAN+rVV10": 7.91, "RPBE": 6.92, "rev-vdW-DF2": 8.22}, "methods_on_the_sign": "they agree", "bonds_cut": {"Ru–Ru": 8}, "atoms_tried": 3, "largest_move_of_the_rest_Å": 0.07, "doubts": ["Some of these results are doubtful; see the notes after them."], "notes_on_the_results": {"doubts": ["It's magnetic in r²SCAN+rVV10 (13.0 μB over all atoms) but hardly or not at all in RPBE, so that may be r²SCAN's known excess of magnetism.", "In r²SCAN+rVV10 the program warned of: unconfirmed state.", "In RPBE the program warned of: unconfirmed state.", "In rev-vdW-DF2 the program warned of: unconfirmed state."]}}], "gave_no_value": ["RuBr₃"]}, "levels_eV": {"work_function_before_and_after": {"r²SCAN+rVV10": [4.86, 5.99], "RPBE": [4.57, 5.72], "rev-vdW-DF2": [5.01, 5.94]}, "its_change": {"RPBE": 1.16, "rev-vdW-DF2": 0.93}}, "other_structures": {"others_that_r²SCAN+rVV10_relaxed_to_within_0.01_to_0.2_eV_a_cell": 1, "some_with_other_sites_or_bonds (which needn't be the next lowest)": [{"r²SCAN+rVV10_energy_above_this_one_eV_a_cell": 0.06, "added_atoms": "5 Br bonded to 1 Ru; 4 Br bonded to 3 Ru; 1 Br bonded to 2 Ru; 1 Br bonded to 2 Ru, with at least one of those over 0.6 Å above it; 1 Br bonded to 4 Ru. Broken bonds of the surface's own: 8."}, {"r²SCAN+rVV10_energy_above_this_one_eV_a_cell": 0.29, "added_atoms": "5 Br bonded to 3 Ru; 4 Br bonded to 1 Ru; 2 Br bonded to 3 Ru, with at least one of those over 0.6 Å above it; 1 Br bonded to 2 Ru. Broken bonds of the surface's own: 8."}, {"r²SCAN+rVV10_energy_above_this_one_eV_a_cell": 3.41, "added_atoms": "8 Br bonded to 1 Ru; 4 Br bonded to 4 Ru. Broken bonds of the surface's own: 0."}]}, "structure": {"about": "Relaxed in r²SCAN+rVV10, in Cartesian Å, and without its 32 deepest atoms.", "cell": [[10.788, 0.0, 0.0], [0.0, 8.504, 0.0], [0.0, 0.0, 27.0]], "added": ["Br 6.96 0.03 16.85", "Br 6.34 6.17 14.33", "Br 9.38 8.29 14.25", "Br 6.68 2.32 14.23", "Br 6.76 0.07 11.60", "Br 9.44 2.06 11.49", "Br 1.34 0.20 11.47", "Br 4.02 6.17 11.44", "Br 9.47 6.17 11.42", "Br 6.73 4.39 11.41", "Br 4.02 2.03 11.30", "Br 1.42 4.29 11.28"], "others": ["Ru 7.04 8.46 14.50", "Ru 8.09 7.45 9.72", "Ru 5.40 7.46 9.72", "Ru 2.69 7.45 9.72", "Ru 0.00 7.45 9.70", "Ru 10.75 3.18 9.65", "Ru 8.09 3.17 9.65", "Ru 5.43 3.16 9.65", "Ru 6.75 5.31 8.94", "Ru 9.44 5.33 8.94", "Ru 9.42 1.06 8.93", "Ru 3.99 1.09 8.93", "Ru 1.40 5.28 8.92", "Ru 6.75 1.05 8.91", "Ru 1.37 1.05 8.91", "Ru 4.02 5.34 8.90", "Ru 4.04 7.45 7.44", "Ru 1.35 7.43 7.44", "Ru 6.74 7.43 7.42", "Ru 9.44 7.44 7.42", "Ru 4.04 3.19 7.40", "Ru 9.43 3.20 7.40", "Ru 1.36 3.18 7.39", "Ru 6.75 3.19 7.39", "Ru 5.40 5.31 6.67", "Ru 10.78 1.07 6.66", "Ru 2.70 5.32 6.66", "Ru 2.69 1.06 6.66", "Ru 0.00 5.31 6.66", "Ru 5.39 1.06 6.66", "Ru 8.09 5.32 6.65", "Ru 8.09 1.05 6.64"]}, "notes_on_the_results": {"doubts": ["It's magnetic in r²SCAN+rVV10 (8.6 μB over all atoms) but hardly or not at all in RPBE, so that may be r²SCAN's known excess of magnetism."]}, "run_times": ["r²SCAN+rVV10 relaxation of the starting surface in our DFT code, with other functionals' single points (64 atoms): 5,924 s on 16 vCPUs (AMD EPYC).", "r²SCAN+rVV10 relaxations of a gas in our DFT code, with other functionals' single points, 6 runs (1 to 5 atoms): 29 to 1,351 s each on 8 vCPUs (AMD EPYC).", "relaxations with the treatment undone, on the learned potential PET-MAD-S (1.6): 27 s on 32 vCPUs (AMD EPYC 9755).", "r²SCAN+rVV10 relaxations of the surfaces that products leave behind, in our DFT code, with other functionals' single points, 3 runs (63 to 72 atoms): 1,326 to 3,342 s each on 32 vCPUs (AMD EPYC, AMD EPYC 9755).", "basin hopping on the learned potentials PET-MAD-XS and PET-MAD-S (1.6), 4 runs (76 atoms): 990 to 2,127 s each on 16 vCPUs (AMD EPYC, Intel Xeon).", "random changes to structures, with no calculation, 4 runs: 4 to 9 s each on 4 vCPUs (AMD EPYC, Intel Xeon).", "relaxations with a learned potential, and not DFT, 8 runs (76 atoms): 1 to 27 s each on one shared H100.", "r²SCAN+rVV10 relaxations of a coverage's candidates in our DFT code, with other functionals' single points, 2 runs (76 atoms): 13,470 to 13,911 s each on 32 vCPUs (AMD EPYC, AMD EPYC 9755)."]}